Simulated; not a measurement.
{"formula": "Y2MgS4", "space_group": "Cmc2_1", "property": "band gap under pressure", "method": {"name": "r²SCAN, from cells of slightly less and more volume with the shape and atoms relaxed, at 0 K", "program": "dft", "known_error": "In our tests of r²SCAN on nine mostly stiff crystals without moments, the gap's dE/d ln V was on average 1.0 eV from the measured one and its dE/dP 7 meV per GPa, though a soft crystal's error per GPa can be many times that."}, "notes": ["The remaining notes are on the crystal's structure and ground state.", "The gap in r²SCAN is typically 20 to 30% too narrow, by our tests."], "caution": "The crystal's structure or ground state is in some doubt; see the notes after the results.", "values": {"gap_slope_with_pressure_meV_per_GPa": -41.7, "gap_slope_with_log_volume_eV": 3.13, "least_direct_gap_slope_with_log_volume_eV": 2.55, "hydrostatic_bulk_modulus_GPa": 75.0}, "structure": {"cell": {"a": 3.784, "b": 12.481, "c": 12.851}, "sites": [["Y", "4a", 0, 0.1184, 0], ["Y", "4a", 0, 0.3612, 0.2028], ["Mg", "4a", 0, 0.3751, 0.8394], ["S", "4a", 0, 0.013, 0.7903], ["S", "4a", 0, 0.2604, 0.3896], ["S", "4a", 0, 0.2901, 0.6504], ["S", "4a", 0, 0.4633, 0.0177]], "relaxed_in": "r²SCAN", "starting_structure": "a calculated one from the Materials Project"}, "ground_state": {"method": "r²SCAN", "program": "dft", "energy_above_hull_meV_per_atom": 20, "band_gap_eV": 1.72, "magnetic_order": "none"}, "notes_on_the_results": {"notes": ["With 2% less and more volume (steps of 0.02 in ln V), and the shape and atoms relaxed, the pressure changes by +1.56 and −1.44 GPa, which is a bulk modulus of 75.0 GPa. Each 1% of volume changes a by 0.29%, b by 0.37% and c by 0.34%.", "The r²SCAN gap changes by −63 meV when squeezed and by +62 meV when stretched, so dE/d ln V is 3.13 eV and dE/dP is −41.7 meV per GPa.", "The least direct gap changes by −52 meV when squeezed and by +50 meV when stretched, so its dE/d ln V is 2.55 eV and its dE/dP is −34.0 meV per GPa.", "The remaining notes are on the crystal's structure and ground state.", "Another structure of this formula, one from the Materials Project in space group Fd-3m, lies 9 meV per atom below the crystal."]}, "run_times": {"this_property": ["r²SCAN relaxation in a fixed cell, 6 runs (14 atoms, 180 k-points): from 15 s (3 steps) to 35 s (4 steps) on 16 vCPUs (Intel Xeon), summing to 2.5 min.", "r²SCAN single point with band energies, 3 runs (14 atoms, 40 k-points, bands at 33 k-points): 18 to 24 s each on 4 vCPUs (Intel Xeon), summing to 66 s.", "Together these used 45 vCPU-minutes."]}}